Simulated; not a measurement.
{"formula": "RbAgThTe3", "space_group": "Cmcm", "property": "electric field gradients and quadrupole couplings", "method": {"name": "r²SCAN+rVV10", "program": "dft", "known_error": "In our tests on 74 crystals, 83 quadrupole couplings of various elements lay typically 10% from the measured ones, and within 25% four times in five, though small ones can be far off."}, "notes": ["The gradients are for atoms at rest. Vzz is the tensor's principal value of largest size. A coupling is the size of eQVzz/h, for the isotope's tabulated quadrupole moment Q (Stone, IAEA, INDC(NDS)-0833, 2021). A site's number counts its element's sites in the structure's order.", "Spin–orbit coupling is left out, which can move the gradients at and beside Th and Te. In our tests it moved some heavy elements' by next to nothing, and Bi's in Bi₂Se₃ by over half.", "We haven't compared a gradient at Th with measurement, so the known error doesn't cover it.", "The remaining notes are on the crystal's structure and ground state.", "r²SCAN+rVV10 puts Cu's and Ag's filled d levels too high, so such a compound's gap is typically 0.6 to 1.1 eV too narrow, and can close.", "With spin–orbit coupling a gap in r²SCAN+rVV10 is usually too narrow, so it needn't be nearer the real one than the gap without."], "caution": "Some of these results are doubtful; see the notes after them.", "structure": {"cell": {"a": 4.532, "b": 15.817, "c": 11.704}, "sites": [["Rb", "4c", 0, 0.2491, 0.25], ["Ag", "4c", 0, 0.5356, 0.25], ["Th", "4a", 0, 0, 0], ["Te", "4c", 0, 0.9283, 0.25], ["Te", "8f", 0, 0.367, 0.5509]], "relaxed_in": "r²SCAN+rVV10", "starting_structure": "a calculated one from the Open Quantum Materials Database"}, "values": {"sites": {"Rb": {"Vzz_1e21_V_per_m2": -0.28, "asymmetry": 0.8, "Vzz_axis": "along b", "isotope": "87Rb", "quadrupole_coupling_size_MHz": 0.917, "highest_NQR_line_MHz": 0.506}, "Ag": {"Vzz_1e21_V_per_m2": -1.42, "asymmetry": 0.12}, "Th": {"Vzz_1e21_V_per_m2": 8.8, "asymmetry": 0.23, "isotope": "229Th", "quadrupole_coupling_size_MHz": 662, "highest_NQR_line_MHz": 197}, "Te1": {"Vzz_1e21_V_per_m2": -10.6, "asymmetry": 0.95}, "Te2": {"Vzz_1e21_V_per_m2": 16.7, "asymmetry": 0.1}}}, "ground_state": {"method": "r²SCAN+rVV10", "program": "dft", "energy_above_hull_meV_per_atom": 0, "magnetic_order": "none"}, "notes_on_the_results": {"notes": ["Where the asymmetry is near 1, Vzz's sign and axis say little."]}, "run_times": {"this_property": ["r²SCAN+rVV10 single point with electric field gradients (12 atoms, 120 k-points): 50 s on 4 vCPUs (Intel Xeon)."]}}